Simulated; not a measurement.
{"formula": "EuPtSi", "space_group": "P2_13", "property": "orbital make-up of the electronic states", "method": {"name": "r²SCAN, with Löwdin's projections of the states", "program": "our DFT code", "known_error": "In our tests on 61 crystals, our DFT code and VASP agreed within 0.05 eV on a centre and 1 point on a share nine times in ten, but another choice of orbitals often changes a share by 10 to 60% of itself, and typically moves a centre by 0.1 eV, or by 0.3 for an early metal's d and 0.7 for a metal's p."}, "notes": ["Our DFT code projects the states on free atoms' orbitals, made orthogonal by Löwdin's method, and our own script averages over energy, so counts and shares are approximate.", "A shell's centre is the mean energy of the middle 80% of its filled states, over all its element's atoms, and its marks are the means around their 10% and 90% points. Its count includes its share of the bonds, so a formally empty shell has one too.", "Energies are from the Fermi level, and states are counted down to −12 eV, or −17 for Eu 5d and Si 3p. A shell may have gaps between its marks, so its centre is a mean and needn't be a level. Weight in a distant band can pull a mark far out, and the centre too.", "Densities of states are of both spins, and are converged to about 5%, except beside narrow peaks and in dips. Those at the Fermi level are averaged over about 0.1 eV, so beside a steep edge they take in its tail.", "The rest of the states lies in shells that aren't named, such as most elements' outer s, or in no orbital, as between the atoms. Most metals' empty p shells aren't projected on, so their neighbours' counts and shares take in part of that weight.", "The d shell of Eu is wide enough to take in part of the neighbours' states, so its weight in the filled states and at the Fermi level can be too high.", "These states are calculated without spin–orbit coupling, which would split Eu 4f and Pt 5d.", "The remaining notes are on the crystal's structure and ground state.", "r²SCAN puts Eu's filled 4f levels too high, which narrows the gap of a compound of divalent Eu or closes it, and its volume can be 5% too small.", "r²SCAN can choose the wrong magnetic order in a metal."], "caution": "The crystal's structure or ground state is in some doubt; see the notes after the results.", "structure": {"cell": {"a": 6.419}, "sites": [["Eu", "4a", 0.1241, 0.1241, 0.1241], ["Pt", "4a", 0.8336, 0.8336, 0.8336], ["Si", "4a", 0.4153, 0.4153, 0.4153]], "relaxed_in": "r²SCAN", "starting_structure": "a calculated one from the Materials Project"}, "values": {"filled_shells": {"Eu 5d": {"electrons_per_atom": 1.6, "centre_eV": -2.99, "lower_mark_eV": -8.0, "upper_mark_eV": -0.5}, "Eu 4f": {"electrons_per_atom": 6.8, "centre_eV": -0.27, "lower_mark_eV": -0.4, "upper_mark_eV": -0.1}, "Pt 5d": {"electrons_per_atom": 9.0, "centre_eV": -4.03, "lower_mark_eV": -5.6, "upper_mark_eV": -2.5}, "Si 3p": {"electrons_per_atom": 2.8, "centre_eV": -3.31, "lower_mark_eV": -5.6, "upper_mark_eV": -0.7}}, "states_at_the_fermi_level_per_eV_per_atom": 0.5, "mean_states_per_eV_per_atom_in_ranges_from_the_fermi_level": {"−1.5 to 0 eV": 1.95, "−0.3 to 0 eV": 5.18, "0 to 0.3 eV": 0.26, "0 to 1.5 eV": 0.47}, "shares_at_the_fermi_level_percent": {"Eu 4f": 70, "Eu 5d": 11, "Si 3p": 10, "Pt 5d": 5, "the rest": 4}, "states_at_the_fermi_level_per_eV_per_atom_of_its_element": {"Eu 5d": 0.17, "Eu 4f": 1.05, "Pt 5d": 0.072, "Si 3p": 0.15}}, "ground_state": {"method": "r²SCAN", "program": "our DFT code", "energy_above_hull_meV_per_atom": 0, "magnetic_order": "ferromagnetic", "kind_of_order_is_decided_in_this_method": false}, "notes_on_the_results": {"notes": ["Within 1.5 eV of the Fermi level the density of states, per eV and atom and averaged over about 0.1 eV, is highest (8.33) at −0.25 eV. It stays above half of that from −0.38 to −0.12 eV. Within 1.5 eV of the Fermi level it is lowest (0.25) at +0.15 eV.", "The remaining notes are on the crystal's structure and ground state.", "Learned potentials relaxed some other structures of this formula and put them higher, and DFT didn't calculate them, so one may still be lower.", "The magnetic order is undecided, since the lowest states are too close to rank with confidence.", "Spin–orbit coupling takes the ground state's density of states at the Fermi level from 0.50 to 1.16 per eV per atom. So large a change may come from a sharp peak, and is then unreliable."]}, "run_times": {"this_property": ["Our DFT code, r²SCAN single point with density of states (12 atoms, 6×6×6 k-mesh, 10×10×10 k-mesh for the density of states, spin-polarised): 72 s on 16 vCPUs (AMD EPYC)."]}}